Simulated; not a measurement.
{"formula": "Ca2BiF", "space_group": "P2_1/c", "property": "point defect", "of": {"defect": "interstitial F"}, "method": {"name": "r²SCAN+rVV10 supercell at one k-point, searched from several starting structures in PBEsol, relaxed in VASP, given its energies by single points in our DFT code, corrected for its size, and set against HSE06's band edges", "program": "VASP 6.6.1 for the supercells' structures, with our DFT code for their energies, our DFT code for the band edges and the permittivity, and pydefect 0.10.1 for the correction", "known_error": "This sort of defect wasn't checked systematically, but donors' levels deeper than 0.1 eV were 0.4 eV from measured ones on average, and anion vacancies' 0.6 eV; formation energies were 0.5 eV off for Schottky and Frenkel pairs, nearly all in halides, and a like calculation of neutral oxygen vacancies was 0.8 eV off. All those tests but the oxygen vacancies' had VASP's energies for the supercells, and not our DFT code's. The cells weren't relaxed again in our DFT code, which would usually change the energies only slightly."}, "notes": ["Charges from +1 to −1 were calculated, in a supercell of 48 atoms whose images lie 9.7 Å apart. There, at one mean-value k-point, away from Γ, VASP relaxed nine defect structures with PBEsol, and then, with r²SCAN+rVV10, the best at each charge that the defect held. A relaxation stops, often at its first step in the second functional, once it is predicted to gain under 4 meV more in the first or 8 meV in the second, and that gain is counted. One that runs out of steps may have up to 50 meV left. The size correction (after Kumagai and Oba) uses a static permittivity of 13 to 29 by axis.", "F₂ is taken as no richer than at 1000 K and 1 bar, and all else is at 0 K.", "Only its likeliest places were calculated, so a lower one may have been missed. Only the nearest neighbours are listed, so longer bonds may be left out.", "The remaining notes are on the crystal's structure and ground state.", "Without spin–orbit coupling, the gap in r²SCAN+rVV10 of a compound of Pb, Bi or Po can be far wider than the real one, as it is in PbTe and Bi₂Te₃.", "With spin–orbit coupling a gap in r²SCAN+rVV10 is usually too narrow, so it needn't be nearer the real one than the gap without."], "caution": "Some of these results are doubtful; see the notes after them.", "values": {"host_band_gap_eV": 1.56, "stable_charges": [1, -1], "further_charges_may_be_stable": true, "transition_levels": [{"charges": "+1/-1", "above_valence_band_eV": 0.39, "below_conduction_band_eV": 1.17}], "formation_energy_with_fermi_level_at_valence_band_top_eV": {"+1": 1.05, "-1": 1.82}, "formation_energy_with_fermi_level_in_mid_gap_eV": 1.05, "growth_for_these_energies": {"favours_the_defect": "most", "chemical_potentials_from_elements_at_0_K_eV": {"F": -5.73}, "in_equilibrium_with": ["the phases into which the crystal would decompose, in its place", "solid CaF₂ from the Materials Project", "solid Ca₅Bi₃F (structure by analogy)", "solid Ca₃BiF₄ from our own calculations"]}, "opposite_growth": {"chemical_potentials_from_elements_at_0_K_eV": {"F": -6.18}, "in_equilibrium_with": ["the phases into which the crystal would decompose, in its place", "solid Ca₅Bi₃F (structure by analogy)", "solid Ca₅Bi₃ from the Materials Project"], "adds_to_formation_energy_eV": 0.45}}, "structure": {"cell": {"a": 9.001, "b": 6.67, "c": 7.064, "beta": 101.91}, "sites": [["Ca", "4e", 0.0428, 0.2398, 0.3807], ["Ca", "4e", 0.3574, 0.5064, 0.2185], ["Bi", "4e", 0.2821, 0.5113, 0.688], ["F", "4e", 0.0993, 0.0449, 0.6561]], "relaxed_in": "r²SCAN+rVV10", "starting_structure": "a calculated one from the Alexandria database"}, "ground_state": {"method": "r²SCAN+rVV10", "program": "our DFT code", "energy_above_hull_meV_per_atom": 18, "magnetic_order": "none"}, "notes_on_the_results": {"notes": ["Aligned by the mean electrostatic potential, HSE06's valence-band top lies 0.11 eV below r²SCAN+rVV10's, and its conduction-band bottom level with r²SCAN+rVV10's, whose gap is 1.45 eV with the supercell's settings. These values leave out spin–orbit coupling, which narrows the ground state's gap by 0.42 eV. Unless it is said below, a deep level stays put while those edges move, so its depth changes by that edge's shift.", "The formation energies and levels are from single points in our DFT code with r²SCAN+rVV10, at the same k-point, on the structures that VASP relaxed: the perfect cell's and the defect's at charges of +1, 0 and −1, and also as the trapped hole distorts it. The elements' energies are our DFT code's too, as the chemical potentials are. The structures, the spins, the orbitals that decide which states count and the relaxation that follows a capture are VASP's. So are r²SCAN's own gap and band edges above.", "The level (+1/−1) takes more than one electron at once, but there the charge 0 lies 0.06 eV higher with its hole self-trapped (and its self-interaction taken out), so near that a negative U isn't shown.", "At a charge of −1, it has 3 Ca at 2.15 to 2.31 Å and 1 F at 2.38 Å. At a charge of +1, it has 3 Ca at 2.27 to 2.42 Å, and 2 Bi atoms have moved 0.7 to 0.9 Å away from it.", "These energies put the crystal 18 meV per atom above its competing phases of other formulas, which is within the functional's error, so it is taken as level with them, which narrows the chemical potentials' range or fixes them. From its element at 0 K, whatever else that would form, it costs 5.73 eV less.", "The following capture's numbers are only for information, and aren't settled, since one of its two states is never stable. At a charge of 0 the defect can capture an electron from the conduction-band bottom, which frees 1.23 eV. The atoms then move, by 3.5 amu^½ Å in mass-weighted distance, and give 0.43 eV to phonons, so the emission peaks at 0.80 eV. Of that relaxation, 0.16 eV is the correction for the cell's size, mostly for the ions' polarisation beyond it. The motion and its forces are only those within the cell. By the forces that set off that motion, the phonons' mean energy is 29 meV, and so the Huang–Rhys factor is 15. That makes the band 0.26 eV wide at half its height in the cold, and 0.37 eV at 300 K. The two states' parabolas cross 0.37 eV up, which is the classical barrier to capture without light. Any error in HSE06's gap passes into these energies. This capture is at the level (0/−1), 0.33 eV above the valence-band top and 1.23 eV below the conduction-band bottom. That isn't among the levels above, since the state at a charge of 0 misses being stable by 0.06 eV where it comes nearest. In that state the hole traps itself. 56% of its orbital is on one Bi, with 10% on another Bi, 4.6 Å away. The first Bi's 8 bonds to Ca, of 3.07 to 3.86 Å, lengthen by between 0.02 and 0.32 Å.", "With the Fermi level at the valence-band top, the formation energy is 1.50 eV at a charge of 0. By these runs that charge is never stable."]}, "run_times": {"this_property": ["Our DFT code, r²SCAN single point (16 atoms, 24 k-points): 14 s on 4 vCPUs (AMD EPYC).", "Our DFT code, r²SCAN single point (16 atoms, 90 k-points): 11 s on 16 vCPUs (AMD EPYC).", "Our DFT code, r²SCAN single point with band energies (16 atoms, 24 k-points, bands at 74 k-points): 17 s on 16 vCPUs (AMD EPYC).", "Our DFT code, r²SCAN single point with band energies, 3 runs (16 atoms): from 17 s (24 k-points, bands at 10 k-points) to 24 s (24 k-points, bands at 22 k-points) on 4 vCPUs (AMD EPYC), summing to 62 s.", "Our DFT code, HSE06 single point with band energies (16 atoms, 40 k-points, bands at 2 k-points): 2.1 min on 32 vCPUs (AMD EPYC).", "Our DFT code, r²SCAN DFPT Γ-point phonons, permittivity and Born charges with their ground state (16 atoms, 36 k-points, 100-point k-mesh for the density and further k-points of its own for the field's response): 2.0 min on 16 vCPUs (AMD EPYC).", "pydefect, finite-size charge corrections, 18 runs: 2 to 4 s each on 4 vCPUs (AMD EPYC), summing to 50 s.", "Our DFT code, r²SCAN+rVV10 single point, 5 runs (1 k-point): from 34 s (49 atoms, charged cell) to 60 s (49 atoms, spin-polarised) on 4 vCPUs (Intel Xeon), summing to 3.4 min.", "Our DFT code, r²SCAN+rVV10 single point with band energies, 2 runs (16 atoms, 48 k-points): 37 s (bands at 13 k-points) and 45 s (bands at 4 k-points) on 4 vCPUs (Intel Xeon).", "Its runs, timed or not, include those on the perfect crystal, and any on an element, but not those behind its hull of competing phases."]}}